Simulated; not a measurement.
{"formula": "Mg6Ni16Ge7", "space_group": "Fm-3m", "property": "plasma frequency and Fermi velocity", "method": {"name": "r²SCAN", "program": "The DFT code and BoltzTraP2 26.3.1", "known_error": "In our tests on 28 metals, its plasma frequencies missed the measured ones by 13% in the median and were mostly too high, most of all in the magnets Fe and FeSn, at 1.7 and 2.6 times the measured."}, "notes": ["BoltzTraP2 interpolated the bands from 969 irreducible k-points. The sums over the Fermi surface are at 300 K, without spin–orbit coupling. The plasma frequency is Drude's, unscreened. All electrons are taken to have one mean free path λ, which isn't calculated. Correlations that make electrons heavier are left out."], "structure": {"cell": {"a": 11.436}, "sites": [["Mg", "24e", 0.2952, 0, 0], ["Ni", "32f", 0.1186, 0.1186, 0.1186], ["Ni", "32f", 0.3306, 0.3306, 0.3306], ["Ge", "4a", 0, 0, 0], ["Ge", "24d", 0, 0.25, 0.25]], "relaxed_in": "r²SCAN", "starting_structure": "a calculated one from the Materials Project"}, "values": {"plasma_frequency_eV": 2.41, "rms_fermi_velocity_1e5_m_per_s": 2.03, "resistivity_times_mean_free_path_1e-16_ohm_m2": 19.8}, "ground_state": {"method": "r²SCAN", "program": "dft", "energy_above_hull_meV_per_atom": 0, "magnetic_order": "none"}, "notes_on_the_results": {"notes": ["On their own k-mesh, these sums have 0.69 states per eV and atom at the Fermi level."]}, "run_times": {"this_property": ["r²SCAN single point with band energies, 12 runs (29 atoms, 5×5×5 k-mesh): from 10 s (bands at 16 k-points) to 2.8 min (bands at 485 k-points) on 16 vCPUs (AMD EPYC), summing to 14 min.", "BoltzTraP2, band interpolation and Boltzmann transport, 6 runs (29 atoms, 10 bands): from 3 s (16 irreducible k-points) to 20 s (969 irreducible k-points) on 4 vCPUs (AMD EPYC), summing to 41 s.", "Together these used 3.7 vCPU-hours."]}}